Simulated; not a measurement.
{"formula": "SCl2", "space_group": "P2_12_12_1", "property": "Bader charges", "method": {"name": "r²SCAN+rVV10, with Bader's analysis of the density", "program": "our DFT code", "known_error": "In our tests on over 100 crystals, our DFT code's and VASP's mean charges of an element differed by 0.01 e in the median, and by about 0.3 e at most, in perchlorates, where our DFT code's match a calculation with all the electrons."}, "notes": ["A Bader charge is not an oxidation state: in a salt it's usually smaller, and in an alloy it also counts how the atoms share the space.", "Our own script averages the atoms' charges, and gives any maximum of the density on a bond between two like atoms of a non-metal or metalloid to those atoms.", "The remaining notes are on the crystal's structure and ground state.", "In a crystal of molecules, the gap in r²SCAN+rVV10 was typically 35 to 45% narrower than by G₀W₀ in our tests."], "caution": "The crystal's structure or ground state is in some doubt; see the notes after the results.", "values": {"mean_charges_e": {"S": 0.45, "Cl": -0.22}, "mean_basin_volumes_Å3": {"S": 21.3, "Cl": 27.1}}, "structure": {"cell": {"a": 3.935, "b": 9.08, "c": 16.913}, "sites": [["S", "4a", 0.1292, 0.2088, 0.3552], ["S", "4a", 0.2342, 0.3031, 0.8096], ["Cl", "4a", 0.0227, 0.52, 0.0917], ["Cl", "4a", 0.0288, 0.2974, 0.921], ["Cl", "4a", 0.0585, 0.4982, 0.7669], ["Cl", "4a", 0.0684, 0.8646, 0.0734]], "relaxed_in": "r²SCAN+rVV10", "starting_structure": "a calculated one from the Materials Project"}, "ground_state": {"method": "r²SCAN+rVV10", "program": "our DFT code", "energy_above_hull_meV_per_atom": 61, "magnetic_order": "none"}, "notes_on_the_results": {"notes": ["The remaining notes are on the crystal's structure and ground state.", "The crystal's relaxation moved far from the starting structure."]}, "run_times": {"this_property": ["Our DFT code, r²SCAN+rVV10 single point with Bader charges (24 atoms, 72 k-points): 18 s on 16 vCPUs (AMD EPYC)."]}}